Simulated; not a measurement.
{"formula": "Y2C", "space_group": "P-3m1", "property": "magnetic ground state among collinear orders", "method": {"name": "r²SCAN+rVV10", "program": "dft", "known_error": "On metals with no moment on V to Ni or in an f shell in our tests, it told rightly whether a magnet has a net moment or is an antiferromagnet in 4 of 7, gave moments to 7 of 18 that have no magnetic order, and made weak magnets' moments several times too large. Its competing phases and elements may have used any of our builds. Put on one zero, their energies agreed within 0.13 meV per atom in nine of ten, but about one magnetic run in fifty ended in another state."}, "notes": ["The moments are spins alone, and a site's is that within a sphere whose radius is about 0.4 of its atom's shortest bond."], "caution": "Some of these results are doubtful; see the notes after them.", "structure": {"cell": {"a": 3.615, "c": 6.159}, "sites": [["Y", "2d", "1/3", "2/3", 0.2186], ["C", "1a", 0, 0, 0]], "relaxed_in": "r²SCAN+rVV10", "starting_structure": "a calculated one from the Alexandria database"}, "values": {"magnetic_order": "antiferromagnetic", "kind_of_order_is_decided_in_this_method": true, "net_moment_μB_per_formula_unit": 0.0, "site_moments_μB": {"Y": [0.07, -0.07]}, "list_of_orders": [{"order": "the ground state's order", "energy_meV_per_magnetic_atom": -22}, {"order": "parallel spins", "energy_meV_per_magnetic_atom": 0}, {"order": "no moments", "energy_meV_per_magnetic_atom": 6.2}]}, "ground_state": {"method": "r²SCAN+rVV10", "program": "dft", "energy_above_hull_meV_per_atom": 22}, "notes_on_the_results": {"notes": ["By their coarse meshes of k-points, the list's energies can be several meV off.", "The crystal lies 22 meV per atom above another structure of this formula, a measured one (COD 1531888) in space group R-3m.", "Spins are parallel out to 3.61 Å, and opposed in all of the Y–Y pairs at 4.05 Å and in none at 4.97 Å. The spins form (001) layers 2.7 to 3.5 Å apart, two up and two down. Only some starts reach its moments, and DFT often gives such a metal moments that the real one lacks, so this one's may not be real.", "This is the lowest state found from seven collinear starts. The list's distances and energies, per Y, are from rougher runs with fewer k-points, on the structure relaxed from parallel spins. With the two compared states relaxed and with the full k-points, this state lies 23 meV per Y below parallel spins. Most of the moment lies outside the spheres of the atoms that count as magnetic, so these energies aren't couplings between those atoms' spins."]}}